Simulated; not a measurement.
{"formula": "SbSe", "space_group": "Imm2", "property": "optical response and colour of a metal", "method": {"name": "r²SCAN+rVV10", "program": "dft", "known_error": "In our tests on 21 metals, its reflectance near 633 nm missed the measured one by 4 percentage points in the median, but by 19 to 28 in copper, TiN and AuAl₂, and in an earlier test by 38 in VN."}, "notes": ["The spectrum is that of independent particles, without local fields or spin–orbit coupling. The free electrons' damping isn't calculated, but taken as 0.1 eV. The transitions between bands are smeared by 0.1 eV, and their lifetimes, which would smooth peaks and dips, are left out.", "A reflectance is a flat surface's at normal incidence, and the colour is that of its mirror reflection in daylight. They and ε are means over polarisations. The film is free-standing and has that mean ε, and the sunlight is AM1.5G. The sphere is far smaller than the wavelength, and a value for a range is a mean over photon energy. The dip is the lowest clear local minimum from 390 to 750 nm, and its place is only rough.", "Local fields would change ε most for light polarised perpendicular to its chains."], "caution": "Some of these results are doubtful; see the notes after them.", "structure": {"cell": {"a": 3.934, "b": 14.348, "c": 4.164}, "sites": [["Sb", "4d", 0, 0.103, 0], ["Se", "4d", 0, 0.3623, 0.0863]], "relaxed_in": "r²SCAN+rVV10", "starting_structure": "a calculated one from the Alexandria database"}, "values": {"unscreened_plasma_energy_of_free_electrons_eV": null, "polarisation_of_plasmon_and_onset": "none, as they are those of the mean ε", "lowest_plasmon_eV": null, "interband_onset_eV": null, "reflectance_percent": {"450 nm": 53, "550 nm": 44, "633 nm": 42, "650 nm": 42}, "permittivity_at_633_nm": {"ε1": 12, "ε2": 13}, "dip_in_reflectance": {"wavelength_nm": 660, "reflectance_percent": 42}, "interband_ε2": {"0.5 eV": 21, "0.75 eV": 23, "1 eV": 21, "1.25 eV": 18, "1.5 eV": 16, "2 eV": 13, "3 eV": 23, "5 eV": 6.0}, "colour_CIELAB": {"L*": 72, "a*": 2, "b*": -8, "C*": 9}, "sunlight_absorbed_by_an_opaque_piece_percent": 53, "daylight_through_a_10_nm_film_percent": 28, "width_of_hyperbolic_range_eV": 0.0, "absorption_of_a_small_sphere_in_water_um2_per_um3": {"400 to 700 nm": 7.6, "700 to 1350 nm": 3.7}, "mean_interband_ε2_from_800_to_2500_nm": 20}, "ground_state": {"method": "r²SCAN+rVV10", "program": "dft", "energy_above_hull_meV_per_atom": 93, "magnetic_order": "none"}, "notes_on_the_results": {"notes": ["In this method it is a semimetal, whose few free carriers depend on how the Fermi level is smeared. Their plasma energy comes out about 0.7 eV (0.9 along a, 0.3 along b and 0.7 along c), which is too rough to count as a value, and the plasmon gets none either.", "Up to 8 eV, the mean ε₂ of the transitions between bands has local peaks of 26 at 0.8 eV and 26 at 2.8 eV. It is already over 1 at 0.3 eV, the lowest energy that is looked at, so no onset is given.", "At 633 nm, by axis, ε is 11 + 18i along a, 14 + 4.3i along b and 11 + 16i along c. Depending on the polarisation, it reflects 47% along a, 34% along b and 45% along c, a contrast of 12 points by the unrounded values.", "The absorption of a small sphere of it in water has no strong, clear peak between 0.5 and 5 eV, but rises to 77 μm² per μm³ by 5 eV. The sphere's plasmon needs ε₁ near −3.5 and a small ε₂.", "From 5.29 eV to 7.79 eV, ε₁ is negative for one polarisation and positive for another, and that is the widest of several such stretches. But to count as hyperbolic it has to be larger in size than ε₂ in both, and no such range is 0.05 eV wide. Within that stretch it comes nearest at 6.12 eV, where ε is −3.9 + 4.5i along a, 2.5 + 2.9i along b and −3.4 + 3.9i along c.", "The remaining notes are on the crystal's structure and ground state.", "Another structure of this formula, one built by analogy with a form of BiSe, in space group P-3m1, whose strongest bonds, judged by their lengths, form layers, lies 71 meV per atom below the crystal.", "The ground state's bands, in r²SCAN+rVV10, touch or overlap only slightly, and that functional can close a real gap."]}, "run_times": {"this_property": ["r²SCAN+rVV10 single point with independent-particle optics (4 atoms, 512 k-points, 65 bands, k·p interpolation between the k-points): 61 s on 4 vCPUs (AMD EPYC)."]}}